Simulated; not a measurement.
{"formula": "Al4SbAs3", "space_group": "P-43m", "property": "Raman spectrum", "method": {"name": "harmonic modes at Γ, from force constants by displacements in r²SCAN+rVV10, and Born charges and Raman tensors by perturbation theory in r²SCAN, with Placzek's formula for a powder's areas at 532 nm and 300 K, off resonance", "program": "The DFT code, with our own scripts for the modes, their symmetries and their areas", "known_error": "In our tests on 40 insulators, half of 110 measured Raman lines were met within 1.4%, and nine in ten within 7%; the line of largest area was the one that is measured strongest in 8 of 10 crystals (whose spectra we took from memory), and no efficiency was set against a measured one."}, "notes": ["Strongest means of largest area. Widths aren't calculated, and a narrow line may stand taller.", "Only a few kinds of bond are examined in naming a mode's motion, so it may also stretch others.", "Polar modes are given at their transverse frequencies, with only the Raman area that is scattered within about 15 cm⁻¹ of those. Their longitudinal and oblique waves scatter at other frequencies, and are left out of the lines, the total and the shares.", "The values leave out spin–orbit coupling.", "The remaining notes are on the crystal's structure and ground state.", "Without spin–orbit coupling, a narrow gap in r²SCAN+rVV10 of a compound of Sb, Te, Hg or Tl can be too wide as well as too narrow.", "With spin–orbit coupling a gap in r²SCAN+rVV10 is usually too narrow, so it needn't be nearer the real one than the gap without."], "caution": "Some of these results are doubtful; see the notes after them.", "structure": {"cell": {"a": 5.79}, "sites": [["Al", "4e", 0.2591, 0.2591, 0.2591], ["Sb", "1a", 0, 0, 0], ["As", "3c", 0, 0.5, 0.5]], "relaxed_in": "r²SCAN+rVV10", "starting_structure": "an ordered model of a disordered alloy, made by putting other elements into a structure from the Materials Project or the Crystallography Open Database and relaxing it with the learned potential PET-OMat"}, "values": {"lines_allowed_by_symmetry": 6, "strongest_line_cm-1": 347, "strongest_line_percent_of_area": 49, "strongest_line_efficiency_1e-9_per_cm_per_sr": 840, "total_efficiency_1e-9_per_cm_per_sr": 1700, "lines": [{"frequency_cm-1": 89, "symmetry": "T2", "area_percent_of_strongest": 5, "kinetic_energy_and_motion": "Sb 45%, As 33%, Al 22%"}, {"frequency_cm-1": 202, "symmetry": "T2", "area_percent_of_strongest": "<1", "kinetic_energy_and_motion": "As 85%"}, {"frequency_cm-1": 323, "symmetry": "T2", "area_percent_of_strongest": 16, "kinetic_energy_and_motion": "Al 77%, As 16%; stretches Al–As"}, {"frequency_cm-1": 347, "symmetry": "T2", "area_percent_of_strongest": 100, "kinetic_energy_and_motion": "Al 77%, As 17%; stretches Al–As and Al–Sb"}, {"frequency_cm-1": 373, "symmetry": "E", "area_percent_of_strongest": 7, "kinetic_energy_and_motion": "Al 100%; stretches Al–As"}, {"frequency_cm-1": 395, "symmetry": "A1", "area_percent_of_strongest": 74, "kinetic_energy_and_motion": "Al 100%; stretches Al–Sb"}], "optical_modes_by_where_symmetry_allows_them": {"Raman": "A1 + E", "Raman and infrared": "4T2", "neither Raman nor infrared": "2T1"}, "mean_electronic_permittivity": 8.8}, "ground_state": {"method": "r²SCAN+rVV10", "program": "dft", "energy_above_hull_meV_per_atom": 30, "magnetic_order": "none"}, "notes_on_the_results": {"notes": ["The line at 395 cm⁻¹ is 74% as strong as the strongest, so the calculation's error could make them change places.", "With a least direct gap of only 1.06 eV in r²SCAN+rVV10, the Raman strengths are rough, and in our test a gap of 1.2 eV gave ZnO the wrong strongest line. They grow fast as a gap narrows, so any error in the gap shows in them, and a laser of 2.33 eV that is near the real gap, or above it, gives other strengths, by resonance.", "A separate calculation of its harmonic spectrum, by frozen waves, found no imaginary mode at its own wavevectors."]}, "run_times": {"this_property": ["r²SCAN+rVV10 finite-difference Γ-point phonons with their ground state (8 atoms, 108 k-points): 20 s on 16 vCPUs (AMD EPYC).", "r²SCAN DFPT permittivity and Born charges with their ground state (8 atoms, 108 k-points, 500-point k-mesh for the density and further k-points of its own for the field's response): 38 s on 4 vCPUs (AMD EPYC).", "r²SCAN DFPT Raman tensors and χ⁽²⁾ with their ground state (8 atoms, 4×4×4 k-mesh, 8×8×8 k-mesh for the density and further k-points of its own for the field's response): 1.7 min on 16 vCPUs (AMD EPYC).", "Together these used 35 vCPU-minutes."]}}